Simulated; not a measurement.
{"formula": "MgCoZn", "space_group": "Imma", "property": "Bader charges", "method": {"name": "r²SCAN, with Bader's analysis of the density", "program": "our DFT code", "known_error": "In our tests on over 100 crystals, our DFT code's and VASP's mean charges of an element differed by 0.01 e in the median, and by about 0.3 e at most, in perchlorates, where our DFT code's match a calculation with all the electrons."}, "notes": ["Sites are numbered by element in the order of the structure's list, and are given only where an element's atoms differ by 0.05 e or more.", "A range is over the atoms of one site, which the magnetic order or its distortion makes unlike.", "A Bader charge is not an oxidation state: in a salt it's usually smaller, and in an alloy it also counts how the atoms share the space.", "Our own script averages the atoms' charges, and gives any maximum of the density on a bond between two like atoms of a non-metal or metalloid to those atoms.", "Electrons between the atoms, as in an electride, count as an atom's unless the density has a maximum there.", "The remaining notes are on the crystal's structure and ground state.", "r²SCAN can give a metal moments that are too large, or that the real one lacks, and can choose the wrong order."], "caution": "The crystal's structure or ground state is in some doubt; see the notes after the results.", "structure": {"cell": {"a": 4.919, "b": 5.04, "c": 6.987}, "sites": [["Mg", "4e", 0, 0.25, 0.6165], ["Co", "4c", 0.25, 0.25, 0.25], ["Zn", "4a", 0, 0, 0]], "relaxed_in": "r²SCAN", "starting_structure": "a calculated one from the Materials Project"}, "values": {"mean_charges_e": {"Mg": 1.56, "Co": -0.95, "Zn": -0.61}, "charges_of_unlike_sites_e": {"Zn": {"from": -0.64, "to": -0.57}}, "mean_basin_volumes_Å3": {"Mg": 6.1, "Co": 19.3, "Zn": 17.9}}, "ground_state": {"method": "r²SCAN", "program": "our DFT code", "energy_above_hull_meV_per_atom": 0, "magnetic_order": "antiferromagnetic"}, "notes_on_the_results": {"notes": ["The remaining notes are on the crystal's structure and ground state.", "In its magnetic order, a distortion shifts atoms by up to 0.02 Å, which is averaged out in the structure that is given."]}, "run_times": {"this_property": ["Our DFT code, r²SCAN single point with Bader charges (24 atoms, 256 k-points, spin-polarised): 81 s on 16 vCPUs (AMD EPYC)."]}}